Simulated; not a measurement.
{"formula": "VB2", "space_group": "P6/mmm", "property": "relaxed structure and ground state", "method": {"name": "vdW-DF2", "program": "VASP 6.6.1", "in_general": "The crystal is relaxed with density functional theory in VASP, a plane-wave PAW code, using vdW-DF2, a nonlocal van der Waals functional, with spin. DFT starts from a learned potential's guess (PET-MAD or PET-OMat) where that lies near the starting structure, and from the starting structure too where the guess goes far. A few collinear magnetic orders are tried wherever a moment survives, and the relaxation keeps the starting symmetry unless such an order lowers it. All this is at 0 K, for perfectly ordered crystals, without zero-point energy, spin–orbit coupling or a Hubbard U. VASP gives the energies, forces and stresses, and our own optimiser moves the atoms and the cell, with the stress corrected for the finite cutoff."}, "values": {"volume_Å3_per_atom": 8.13, "density_g_per_cm3": 4.94, "formation_energy_eV_per_atom": -0.56, "band_gap_eV": 0.0, "magnetic_order": "none"}, "structure": {"cell": {"a": 3.008, "c": 3.11}, "sites": [["V", "1a", 0, 0, 0], ["B", "2d", "1/3", "2/3", 0.5]], "relaxed_in": "vdW-DF2", "starting_structure": "a measured one from the Crystallography Open Database", "before_relaxation": {"space_group": "P6/mmm", "cell": {"a": 2.998, "c": 3.056}, "sites": [["V", "1a", 0, 0, 0], ["B", "2d", "1/3", "2/3", 0.5]]}}, "measured": ["Measured at 295 K: a = 2.998 Å and c = 3.056 Å (Terlan et al., Acta Crystallographica B, 2015; COD 2107290). The relaxed volume is 2.5% larger."], "notes_on_the_results": {"notes": ["Relaxed VB₂: space group P6/mmm, 3 atoms in the primitive cell, 8.13 Å³ per atom, 4.94 g/cm³", "Neighbours: V has 12 B at 2.33 Å and 8 V (6 at 3.01 and 2 at 3.11 Å). B has 3 B at 1.74 Å and 6 V at 2.33 Å.", "Formation energy: −0.560 eV per atom, from bcc V (space group Im-3m) and α-rhombohedral B (space group R-3m).", "Magnetism: no moments. No lower state came from starting with parallel or opposed spins.", "Band gap (vdW-DF2): none, so it is a metal. The density of states at the Fermi level, averaged over about 0.1 eV, is 0.47 per eV per atom."]}, "run_times": {"this_calculation": ["VASP, vdW-DF2 single point, 9 runs (light settings): from 11 s (3 atoms, 1,210 k-points) to 65 s (6 atoms, 605 k-points, spin-polarised) on 16 vCPUs, summing to 4.0 min.", "The learned potential PET-OMat, finite-difference Hessian to precondition DFT's relaxation, 2 runs (3 atoms): 11 to 12 s each on 4 vCPUs (AMD EPYC).", "VASP, vdW-DF2 relaxation, 2 runs (3 atoms): 58 s (10×10×10 k-mesh, 4 steps) and 70 s (5,100 k-points, 3 steps) on 16 vCPUs.", "VASP, vdW-DF2 single point with band energies (3 atoms, 13×13×13 k-mesh, bands at 340 k-points): 33 s on 16 vCPUs (Intel Xeon).", "Together these used 1.8 vCPU-hours."]}}